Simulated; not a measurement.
{"formula": "MgAg5", "space_group": "R32", "property": "electric field gradients and quadrupole couplings", "method": {"name": "r²SCAN", "program": "dft", "known_error": "In our tests on 74 crystals, 83 quadrupole couplings of various elements lay typically 10% from the measured ones, and within 25% four times in five, though small ones can be far off."}, "notes": ["The gradients are for atoms at rest. Vzz is the tensor's principal value of largest size. A coupling is the size of eQVzz/h, for the isotope's tabulated quadrupole moment Q (Stone, IAEA, INDC(NDS)-0833, 2021). A site's number counts its element's sites in the structure's order."], "caution": "Some of these results are doubtful; see the notes after them.", "structure": {"cell": {"a": 5.031, "c": 14.3}, "sites": [["Mg", "3a", 0, 0, 0], ["Ag", "6c", 0, 0, 0.3324], ["Ag", "9e", 0.6682, 0, 0.5]], "relaxed_in": "r²SCAN", "starting_structure": "a calculated one from the Materials Project"}, "values": {"sites": {"Mg": {"Vzz_1e21_V_per_m2": 0.19, "asymmetry": 0.0, "Vzz_axis": "along c", "isotope": "25Mg", "quadrupole_coupling_size_MHz": 0.894, "highest_NQR_line_MHz": 0.268}, "Ag1": {"Vzz_1e21_V_per_m2": -2.12, "asymmetry": 0.0}, "Ag2": {"Vzz_1e21_V_per_m2": 3.2, "asymmetry": 0.37}}}, "ground_state": {"method": "r²SCAN", "program": "dft", "energy_above_hull_meV_per_atom": 10, "magnetic_order": "none"}, "notes_on_the_results": {"notes": ["At Mg, a coarser mesh of k-points changes the gradient by 8%.", "At Ag1 and Ag2, a coarser mesh of k-points may change the gradient by up to a quarter, or by 0.04 × 10²¹ V/m² where it is small."]}, "run_times": {"this_property": ["r²SCAN single point with electric field gradients (6 atoms, 3,584 k-points): 13 s on 16 vCPUs (AMD EPYC).", "r²SCAN single point with electric field gradients (6 atoms, 2,000 k-points): 17 s on 4 vCPUs (AMD EPYC).", "Together these used 4.6 vCPU-minutes."]}}